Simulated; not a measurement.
{"material": "NiAl(110) on ZrO₂(101) (tetragonal zirconia structure)", "family": "metal films on oxides and halides", "design": {"metal": "NiAl(110)", "substrate": "t-ZrO2(101)"}, "interface": "NiAl(110) on ZrO₂(101) (tetragonal zirconia structure)", "metal_structure": "caesium chloride", "model": "A clean film on a clean face, at 0 K. It is strained to a common cell with at least six of its atoms to a layer, and never to a smaller one or a multiple of that, even where the two lattices match, so it usually meets the face at many different sites. The work of adhesion is the work to part them, or twice the metal's surface energy if that is less. The contact angle follows from it by the Young–Dupré equation.", "method": "r²SCAN+rVV10 with PAW at 450 eV, in the DFT code. The learned potential PET-MAD searched for the face's reconstruction and the film's placing, and DFT relaxed the lowest that it found, with the ceramic's lower half held and the film's outer layers rigid. There is no dipole correction. Each material's crystal and surface energy, and an insulator's band edges, were calculated once beforehand, and aren't among this design's timed runs.", "check_against_measurements": {"summary": "The work of adhesion was compared with published wetting, mostly read at second hand (Harding 1970, Ogino 1973, Li 1992, Gladkikh 2015, and others). Nearly all is of liquid drops, whose works were divided by 0.78, the median ratio of the liquids' measured tensions to the calculated surface energies. On 46 pairs, changes were 0.73 J/m² off, against 0.84 for predicting none, but changes of substrate alone were no better than predicting none, and Fe, Co and Ni on silica came out about 1 J/m² too low. So the least change is supported only for a change of metal. A single contact angle, fitted to all pairs, does better, at 0.60. Pairs that reacted in the laboratory were left out, though some are allowed here, such as Ti on MgO. The angle was not scored, and the height and the barrier are unchecked. Three pairs that were found later, on Y₂O₃ and BaTiO₃, were missed by 0.4 to 0.6 J/m², and leave those figures nearly as they are. Only 16 of the listed crystals were compared, so the rest are unchecked, as are films of Sb, Bi and compounds.", "properties": {"work of adhesion": {"bar": "missed, with an error in a change of 0.73 J/m² where at most 0.45 was allowed, and 73% of signs right where 80% were needed", "least_change_taken_as_resolved": "0.8 J/m²"}}, "failed": {"a work of adhesion's change between two substrates": "an error in a change of 0.68 J/m², against a bar of 0.45 and 0.60 for predicting no change"}}, "warnings": ["The film is perfectly ordered, and none of its elements is let gather at a face. Its contact angle is only formal."], "work_of_adhesion_J_per_m2": 1.02, "work_to_part_J_per_m2": 1.02, "work_to_part_before_sides_relax_J_per_m2": 1.74, "work_to_part_by_PET_MAD_J_per_m2": 0.65, "given_back_as_sides_relax_J_per_m2": {"film": 0.18, "ceramic": 0.53}, "contact_angle_degrees": 119, "metal_surface_energy_J_per_m2": 2.0, "ceramic_surface_energy_mean_of_both_faces_J_per_m2": 1.48, "first_layer_above_highest_ceramic_atom_angstrom": 1.66, "first_layer_to_nearest_ceramic_atom": {"Al–O": {"least_angstrom": 1.84, "mean_angstrom": 2.35, "film_atoms": 8, "film_atoms_near_the_least": 5, "near_means_within_angstrom": 0.35}, "Al–Zr": {"least_angstrom": 3.06, "mean_angstrom": 3.19, "film_atoms": 8, "film_atoms_near_the_least": 7, "near_means_within_angstrom": 0.35}, "Ni–O": {"least_angstrom": 2.08, "mean_angstrom": 2.74, "film_atoms": 8, "film_atoms_near_the_least": 2, "near_means_within_angstrom": 0.35}, "Ni–Zr": {"least_angstrom": 2.82, "mean_angstrom": 3.27, "film_atoms": 8, "film_atoms_near_the_least": 3, "near_means_within_angstrom": 0.35}}, "in_the_top_angstrom_of_a_cell_of_the_bare_face": "2 O and 2 Zr", "area_angstrom2": 90.9, "film_principal_strains": [0.0245, -0.0398], "angle_as_laid_between_film_shortest_in_plane_bond_and_face_shortest_repeat_degrees": 41.3, "k_mesh": [3, 3, 1], "electron_barrier_with_HSE06_edges_eV": 1.55, "ceramic_HSE06_gap_on_its_mesh_eV": 5.71, "barrier_range_over_the_middle_atoms_eV": 0.93, "barrier_definition": "The bulk's HSE06 conduction edge, lined up on the electrostatic potential at the slab's middle atoms, less the slab's r²SCAN+rVV10 Fermi level. The range is the span of those atoms' line-ups. That span is between single sites of a thin, relaxed slab, and isn't the mean's error. In 173 test designs the innermost atoms alone moved the mean by at most about 0.25 eV.", "bulk_HSE06_and_r2SCAN_edges_seconds_on_16_CPUs": 43, "crystals": ["NiAl is indexed in Pm-3m, with a = 2.857 Å, as DFT relaxed it. It started from the Crystallography Open Database's entry 9008802, which PET-MAD relaxed first."], "structure_relaxed_by_PET_MAD": {"cell_angstrom": [[-6.321, 7.187, 0.0], [-6.321, -7.187, 0.0], [0.0, 0.0, 26.855]], "elements": ["O", "O", "O", "O", "O", "O", "O", "O", "Zr", "Zr", "Zr", "Zr", "Zr", "Zr", "Zr", "Zr", "O", "O", "O", "O", "O", "O", "O", "O", "O", "O", "O", "O", "O", "O", "O", "O", "Zr", "Zr", "Zr", "Zr", "Zr", "Zr", "Zr", "Zr", "O", "O", "O", "O", "O", "O", "O", "O", "O", "O", "O", "O", "O", "O", "O", "O", "Zr", "Zr", "Zr", "Zr", "Zr", "Zr", "Zr", "Zr", "O", "O", "O", "O", "O", "O", "O", "O", "Al", "Al", "Al", "Al", "Al", "Al", "Al", "Al", "Ni", "Ni", "Ni", "Ni", "Ni", "Ni", "Ni", "Ni", "Al", "Al", "Al", "Al", "Al", "Al", "Al", "Al", "Ni", "Ni", "Ni", "Ni", "Ni", "Ni", "Ni", "Ni", "Al", "Al", "Al", "Al", "Al", "Al", "Al", "Al", "Ni", "Ni", "Ni", "Ni", "Ni", "Ni", "Ni", "Ni", "Al", "Al", "Al", "Al", "Al", "Al", "Al", "Al", "Ni", "Ni", "Ni", "Ni", "Ni", "Ni", "Ni", "Ni"], "positions_angstrom": [[-7.342, -1.609, 5.5], [-7.342, -5.202, 5.5], [-7.342, 1.985, 5.5], [-7.342, 5.578, 5.5], [-4.515, 3.638, 5.751], [-4.515, 0.044, 5.751], [-10.836, 0.044, 5.751], [-4.515, -3.549, 5.751], [-5.489, 5.466, 6.36], [-5.489, 1.873, 6.36], [-5.489, -5.314, 6.36], [-5.489, -1.721, 6.36], [-8.568, -3.668, 6.455], [-2.247, -0.074, 6.455], [-8.568, -0.074, 6.455], [-8.568, 3.52, 6.455], [-9.403, -1.803, 7.049], [-3.082, 1.79, 7.049], [-9.403, 1.79, 7.049], [-3.082, -1.803, 7.049], [-6.687, -3.484, 7.276], [-0.366, 0.109, 7.276], [-6.687, 0.109, 7.276], [-6.687, 3.703, 7.276], [-5.256, 5.488, 8.438], [-5.256, 1.894, 8.438], [-5.256, -5.293, 8.438], [-5.256, -1.7, 8.438], [-8.82, -3.594, 8.737], [-2.499, -0.0, 8.737], [-8.82, 0.0, 8.737], [-8.82, 3.594, 8.737], [-9.674, -1.797, 9.327], [-3.353, 1.797, 9.327], [-9.674, 1.797, 9.327], [-3.353, -1.797, 9.327], [-6.514, -3.594, 9.327], [-0.192, -0.0, 9.327], [-6.514, 0.0, 9.327], [-6.514, 3.594, 9.327], [-7.362, -1.806, 9.991], [-7.36, -5.386, 9.87], [-7.359, 1.822, 10.023], [-7.36, 5.402, 10.007], [-4.654, 3.674, 10.186], [-4.619, 0.102, 10.194], [-10.901, 0.072, 10.248], [-4.697, -3.507, 10.297], [-9.476, -1.872, 11.459], [-3.125, 1.956, 11.442], [-9.481, 2.022, 11.47], [-3.194, -1.726, 11.39], [-6.925, -3.661, 11.962], [-0.486, 0.038, 11.778], [-6.789, -0.027, 11.646], [-6.782, 3.682, 11.833], [-7.611, -1.768, 12.37], [-7.692, -5.455, 12.595], [-7.556, 1.741, 12.303], [-7.692, 5.458, 12.304], [-4.548, 3.581, 12.219], [-4.539, -0.022, 12.224], [-10.668, 0.01, 12.272], [-4.488, -3.583, 12.356], [-5.123, 5.449, 13.094], [-5.408, 1.769, 12.698], [-5.304, -5.482, 13.037], [-5.4, -1.793, 12.767], [-9.349, -3.729, 13.622], [-2.733, 0.04, 13.207], [-8.831, 0.127, 13.114], [-9.038, 4.022, 13.424], [-10.097, -4.331, 15.207], [-7.763, 1.938, 15.414], [-6.964, -0.727, 15.326], [-11.101, -1.6, 14.987], [-14.845, -2.598, 15.139], [-11.789, 1.184, 14.97], [-9.296, -7.044, 15.053], [-6.22, -3.402, 15.333], [-7.697, -5.281, 15.44], [-11.723, -6.128, 15.306], [-4.644, -1.592, 15.412], [-8.506, -2.462, 15.14], [-12.499, -3.484, 15.408], [-9.428, 0.17, 15.157], [-13.332, -0.74, 15.387], [-10.167, 2.87, 15.471], [-8.184, -3.837, 17.293], [-12.101, -4.787, 17.333], [-11.326, -7.447, 17.311], [-8.974, -1.171, 17.213], [-12.901, -2.085, 17.315], [-9.742, 1.48, 17.298], [-13.684, 0.598, 17.356], [-10.557, 4.23, 17.338], [-9.709, -5.679, 17.239], [-7.376, 0.596, 17.372], [-6.593, -2.072, 17.37], [-10.537, -2.947, 17.194], [-14.517, -3.852, 17.329], [-11.326, -0.274, 17.202], [-15.284, -1.174, 17.253], [-12.116, 2.39, 17.33], [-10.142, -4.324, 19.335], [-7.772, 1.965, 19.335], [-6.982, -0.73, 19.335], [-10.932, -1.628, 19.335], [-14.883, -2.527, 19.335], [-11.722, 1.067, 19.335], [-9.352, -7.019, 19.335], [-6.191, -3.425, 19.335], [-7.772, -5.222, 19.335], [-11.722, -6.12, 19.335], [-4.611, -1.628, 19.335], [-8.562, -2.527, 19.335], [-12.512, -3.425, 19.335], [-9.352, 0.168, 19.335], [-13.303, -0.73, 19.335], [-10.142, 2.864, 19.335], [-8.167, -3.874, 21.355], [-12.117, -4.773, 21.355], [-11.327, -7.468, 21.355], [-8.957, -1.179, 21.355], [-12.908, -2.078, 21.355], [-9.747, 1.516, 21.355], [-13.698, 0.618, 21.355], [-10.537, 4.211, 21.355], [-9.747, -5.671, 21.355], [-7.377, 0.618, 21.355], [-6.586, -2.078, 21.355], [-10.537, -2.976, 21.355], [-14.488, -3.874, 21.355], [-11.327, -0.281, 21.355], [-15.278, -1.179, 21.355], [-12.117, 2.414, 21.355]]}, "structure_relaxed_by_DFT": {"cell_angstrom": [[-6.321, 7.187, 0.0], [-6.321, -7.187, 0.0], [0.0, 0.0, 26.855]], "elements": ["O", "O", "O", "O", "O", "O", "O", "O", "Zr", "Zr", "Zr", "Zr", "Zr", "Zr", "Zr", "Zr", "O", "O", "O", "O", "O", "O", "O", "O", "O", "O", "O", "O", "O", "O", "O", "O", "Zr", "Zr", "Zr", "Zr", "Zr", "Zr", "Zr", "Zr", "O", "O", "O", "O", "O", "O", "O", "O", "O", "O", "O", "O", "O", "O", "O", "O", "Zr", "Zr", "Zr", "Zr", "Zr", "Zr", "Zr", "Zr", "O", "O", "O", "O", "O", "O", "O", "O", "Al", "Al", "Al", "Al", "Al", "Al", "Al", "Al", "Ni", "Ni", "Ni", "Ni", "Ni", "Ni", "Ni", "Ni", "Al", "Al", "Al", "Al", "Al", "Al", "Al", "Al", "Ni", "Ni", "Ni", "Ni", "Ni", "Ni", "Ni", "Ni", "Al", "Al", "Al", "Al", "Al", "Al", "Al", "Al", "Ni", "Ni", "Ni", "Ni", "Ni", "Ni", "Ni", "Ni", "Al", "Al", "Al", "Al", "Al", "Al", "Al", "Al", "Ni", "Ni", "Ni", "Ni", "Ni", "Ni", "Ni", "Ni"], "positions_angstrom": [[-7.342, -1.609, 5.5], [-7.342, -5.202, 5.5], [-7.342, 1.985, 5.5], [-7.342, 5.578, 5.5], [-4.515, 3.638, 5.751], [-4.515, 0.044, 5.751], [-10.836, 0.044, 5.751], [-4.515, -3.549, 5.751], [-5.489, 5.466, 6.36], [-5.489, 1.873, 6.36], [-5.489, -5.314, 6.36], [-5.489, -1.721, 6.36], [-8.568, -3.668, 6.455], [-2.247, -0.074, 6.455], [-8.568, -0.074, 6.455], [-8.568, 3.52, 6.455], [-9.403, -1.803, 7.049], [-3.082, 1.79, 7.049], [-9.403, 1.79, 7.049], [-3.082, -1.803, 7.049], [-6.687, -3.484, 7.276], [-0.366, 0.109, 7.276], [-6.687, 0.109, 7.276], [-6.687, 3.703, 7.276], [-5.256, 5.488, 8.438], [-5.256, 1.894, 8.438], [-5.256, -5.293, 8.438], [-5.256, -1.7, 8.438], [-8.82, -3.594, 8.737], [-2.499, 0.0, 8.737], [-8.82, 0.0, 8.737], [-8.82, 3.594, 8.737], [-9.674, -1.797, 9.327], [-3.353, 1.797, 9.327], [-9.674, 1.797, 9.327], [-3.353, -1.797, 9.327], [-6.514, -3.594, 9.327], [-0.192, 0.0, 9.327], [-6.514, 0.0, 9.327], [-6.514, 3.594, 9.327], [-7.372, -1.8, 9.934], [-7.383, -5.385, 9.789], [-7.385, 1.829, 9.955], [-7.359, 5.405, 9.95], [-4.641, 3.664, 10.16], [-4.628, 0.089, 10.167], [-10.904, 0.057, 10.231], [-4.682, -3.534, 10.292], [-9.467, -1.882, 11.439], [-3.142, 1.9, 11.419], [-9.488, 1.963, 11.474], [-3.162, -1.673, 11.357], [-6.978, -3.677, 11.894], [-0.505, 0.068, 11.745], [-6.829, -0.0, 11.603], [-6.778, 3.687, 11.77], [-7.602, -1.75, 12.345], [-7.706, -5.431, 12.625], [-7.552, 1.763, 12.334], [-7.664, 5.471, 12.299], [-4.548, 3.563, 12.192], [-4.524, -0.012, 12.197], [-10.664, 0.03, 12.256], [-4.457, -3.587, 12.373], [-5.131, 5.45, 13.045], [-5.426, 1.77, 12.643], [-5.316, -5.487, 13.044], [-5.41, -1.804, 12.62], [-9.376, -3.838, 13.594], [-2.75, 0.041, 13.233], [-8.839, 0.076, 13.123], [-8.983, 4.04, 13.332], [-10.107, -4.389, 15.194], [-7.771, 1.882, 15.386], [-6.947, -0.794, 15.324], [-11.147, -1.645, 14.933], [-14.884, -2.655, 15.091], [-11.789, 1.149, 14.963], [-9.304, -7.092, 15.06], [-6.226, -3.437, 15.313], [-7.684, -5.333, 15.439], [-11.725, -6.182, 15.343], [-4.621, -1.658, 15.443], [-8.551, -2.499, 15.168], [-12.522, -3.526, 15.407], [-9.463, 0.102, 15.112], [-13.35, -0.797, 15.38], [-10.193, 2.851, 15.497], [-8.184, -3.871, 17.264], [-12.082, -4.82, 17.324], [-11.308, -7.486, 17.314], [-8.962, -1.205, 17.19], [-12.891, -2.125, 17.298], [-9.728, 1.424, 17.274], [-13.672, 0.552, 17.338], [-10.544, 4.187, 17.349], [-9.688, -5.728, 17.211], [-7.352, 0.555, 17.362], [-6.568, -2.113, 17.384], [-10.537, -2.968, 17.143], [-14.512, -3.891, 17.312], [-11.331, -0.313, 17.156], [-15.269, -1.22, 17.243], [-12.114, 2.352, 17.33], [-10.117, -4.358, 19.317], [-7.747, 1.931, 19.317], [-6.956, -0.764, 19.317], [-10.907, -1.663, 19.317], [-14.858, -2.561, 19.317], [-11.697, 1.032, 19.317], [-9.327, -7.053, 19.317], [-6.166, -3.459, 19.317], [-7.746, -5.256, 19.317], [-11.697, -6.154, 19.317], [-4.586, -1.663, 19.317], [-8.537, -2.561, 19.317], [-12.487, -3.459, 19.317], [-9.327, 0.134, 19.317], [-13.278, -0.764, 19.317], [-10.117, 2.829, 19.317], [-8.142, -3.908, 21.337], [-12.092, -4.807, 21.337], [-11.302, -7.502, 21.337], [-8.932, -1.213, 21.337], [-12.882, -2.112, 21.337], [-9.722, 1.482, 21.337], [-13.672, 0.583, 21.337], [-10.512, 4.177, 21.337], [-9.722, -5.705, 21.337], [-7.352, 0.583, 21.337], [-6.561, -2.112, 21.337], [-10.512, -3.01, 21.337], [-14.463, -3.908, 21.337], [-11.302, -0.315, 21.337], [-15.253, -1.213, 21.337], [-12.092, 2.38, 21.337]]}, "notes_on_the_results": {"warnings": ["The ceramic's top, from which the height is taken, is at its highest O, and 0.45 Å above the bare face's. Of the atoms in its outer 1 Å, 4 of 8 O have risen by 0.13 to 0.45 Å, 4 of 8 Zr have risen by 0.10 to 0.43 Å, 2 of 8 O have sunk by 0.27 to 0.29 Å and 1 of 8 Zr has sunk by 0.10 Å. The rest have kept their heights within 0.1 Å."]}, "run_times": ["search of a film's placings with PET-MAD (136 atoms): 258 s on 16 vCPUs (AMD EPYC).", "r²SCAN+rVV10 relaxation of a slab, 5 runs (64 to 136 atoms): 64 to 615 s each on 16 vCPUs (AMD EPYC, Intel Xeon).", "r²SCAN+rVV10 levels of a slab (136 atoms): 116 s on 16 vCPUs (Intel Xeon)."]}